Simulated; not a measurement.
{"formula": "SrNiCmO4", "space_group": "I4mm", "property": "band gap", "method": {"name": "HSE06, without phonons or spin–orbit coupling", "program": "dft"}, "notes": ["HSE06 exaggerates a metal's splitting of the spins, and can make a half-metal of one that really has no such gap, or no moments.", "The calculation keeps the crystal's symmetry, so it could miss a gap that needs orbitals or charges to order, or atoms to pair.", "The remaining notes are on the crystal's structure and ground state.", "Nearly all the compounds of Cm from which the hull is built are copies of like elements' compounds, so a missing competing phase is likelier than usual.", "r²SCAN+U can choose the wrong magnetic order, or give one to a crystal that really has none."], "caution": "Some of these results are doubtful; see the notes after them.", "structure": {"cell": {"a": 3.788, "c": 12.27}, "sites": [["Sr", "2a", 0, 0, 0], ["Ni", "2a", 0, 0, 0.3618], ["Cm", "2a", 0, 0, 0.7197], ["O", "2a", 0, 0, 0.1962], ["O", "2a", 0, 0, 0.5309], ["O", "4b", 0, 0.5, 0.3497]], "relaxed_in": "r²SCAN+U (U = 2.4 eV on Ni)", "starting_structure": "a guess, made by putting other elements into another crystal's structure, with its cell estimated from like compounds, by learned potentials and a fit to DFT's volumes"}, "values": {"band_gap_eV": 0.0, "gap_of_one_spin_eV": 3.62, "sizes_of_the_largest_moments_within_atomic_spheres_μB": {"Cm": 6.41, "Ni": 1.16}}, "ground_state": {"method": "r²SCAN+U", "program": "dft", "energy_above_hull_meV_per_atom": 18, "band_gap_eV": 0.0, "band_gap_with_spin_orbit_eV": 0.0, "magnetic_order": "ferromagnetic"}, "notes_on_the_results": {"notes": ["It is a half-metal in HSE06: the minority spin has a gap of 3.62 eV, with the Fermi level about 1.6 eV above the gap's lower edge.", "In r²SCAN+U it is a half-metal too.", "The remaining notes are on the crystal's structure and ground state.", "The crystal comes out as a metal with its U, which suits insulators: a U favours moments, and an order of charges or orbitals that would open a gap can be missed.", "Spin–orbit coupling takes the ground state's density of states at the Fermi level from 0.14 to 0.19 per eV per atom."], "on_the_method": {"known_error": "In our tests HSE06 and r²SCAN disagreed on which magnets are half-metals, as on Co₂MnSi and Co₂FeSi, and we have no test of one spin's gap against measurement."}}, "run_times": {"this_property": ["HSE06 single point with band energies, 2 runs (7 atoms, 147 k-points, bands at 7 k-points, spin-polarised): 2.3 to 2.6 min each on 16 vCPUs (Intel Xeon).", "PBEsol+U single point, 3 runs (7 atoms, 32 k-points, spin-polarised): 4 to 5 s each on 4 vCPUs (AMD EPYC), summing to 13 s.", "PBEsol+U search for the lowest filling of the orbitals (7 atoms, 32 k-points, spin-polarised, light settings): 13 s on 4 vCPUs (AMD EPYC).", "Together these used 80 vCPU-minutes."]}}